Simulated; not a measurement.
{"material": "amorphous Y₀.₉Ti₀.₁O₁.₅₅ on 4H-SiC", "family": "amorphous insulators on GaN and silicon carbide", "design": {"channel": "4H-SiC", "host": "Y", "guest": "Ti", "share": 0.1, "nitrogen": 0}, "what": "one periodic stack of partly crystallised Y₀.₉Ti₀.₁O₁.₅₅ and 4H-SiC(0001), with two interfaces", "formula": "Ti4Y32C120H24O68Si120", "method": "Quenched from the melt with the learned potential PET-MAD, and partly relaxed in r²SCAN with the channel's inner planes held. The barriers use this stack's line-up, HSE06 edges for the channel, and dielectric-dependent PBE0 edges for the vibrating glass. The channel is two mirrored halves, whose backs are capped with hydrogen and face each other across a gap.", "check_against_measurements": {"summary": "Barriers for holes were compared with 18 photoemission values from three groups, mostly of simple oxides on GaN. A change of insulator within one group's values was 0.63 eV off, against 1.03 eV for predicting no change, but among the metal oxides alone it was hardly better than predicting no change. Barriers for electrons failed the same check (1.6 eV off, no better than no change), and oxynitrides, the interface's own dipole and the other properties are unchecked.", "properties": {"barrier for holes": {"bar": "missed, with an error in a change of 0.63 eV, where 0.5 was allowed and predicting no change gives 1.03", "least_change_taken_as_resolved": "0.65 eV"}}, "failed": {"barrier for electrons": "an error in a change of 1.63 eV, against a bar of 0.50 and 1.60 for predicting no change"}}, "known_limit": "Against 12 measured cases on GaN and SiC, ten of this method's conduction edges were within about 0.8 eV, as often high as low. MgO's was about 3 eV too low, and that of an oxide of Al and Ti 1.5 eV too high. So a change in the barrier for electrons between insulators was no better than predicting none.", "caveats": ["By our own rule, a cell is partly crystallised if its cations' strongest Bragg peak is over half a perfect crystal's. Glassy ones have 0.15 to 0.4 of it, and some lie between.", "The hybrid's gaps of these glasses can miss those of real films by about 2 eV either way. Silica's is 9.9 eV against a measured 8.9 (Afanas'ev and Stesmans, 2000), and MgO's barriers on GaN are 2.3 eV for holes and 0.1 for electrons, against a measured 1.2 and 2.8 (Supardan and colleagues, 2019)."], "caution": "Some of these results are doubtful; see the notes after them.", "quench_ps": 13.8, "partly_crystallised": true, "strongest_bragg_peak_of_the_cations": 0.56, "barriers_ev": {"electrons": 0.614, "holes": 1.992}, "r2scan_gap_at_one_k_point_ev": 0.828, "largest_force_left_ev_angstrom": 0.142, "structure_from_learned_potential": {"lattice_angstrom": [[9.228, 5.328, 0.0], [-9.228, 5.328, 0.0], [0.0, 0.0, 44.824]], "sites_fractional": [["Si", 0.9943, 0.4967, 0.6142], ["Si", 0.1656, 0.8335, 0.6142], ["Si", 0.9977, 0.9997, 0.6125], ["Si", 0.1611, 0.3294, 0.6104], ["Si", 0.3309, 0.6622, 0.6132], ["Si", 0.3303, 0.1743, 0.6118], ["Si", 0.5037, 0.5025, 0.6094], ["Si", 0.6659, 0.8372, 0.611], ["Si", 0.4969, 0.0025, 0.6122], ["Si", 0.6611, 0.3333, 0.6126], ["Si", 0.8319, 0.6671, 0.6116], ["Si", 0.8254, 0.1637, 0.6106], ["C", 0.1637, 0.6646, 0.5996], ["C", 0.3298, 0.0024, 0.599], ["C", 0.1624, 0.1653, 0.5969], ["C", 0.332, 0.4978, 0.5977], ["C", 0.4965, 0.8332, 0.5985], ["C", 0.499, 0.3348, 0.5966], ["C", 0.668, 0.6713, 0.5969], ["C", 0.8316, 0.0002, 0.5972], ["C", 0.6618, 0.1675, 0.5972], ["C", 0.831, 0.4993, 0.5986], ["C", 0.9997, 0.8328, 0.5984], ["C", 0.9953, 0.3329, 0.5979], ["Si", 0.1657, 0.6662, 0.5564], ["Si", 0.3323, 0.0003, 0.5561], ["Si", 0.1659, 0.1661, 0.5552], ["Si", 0.3329, 0.4996, 0.5553], ["Si", 0.4991, 0.8333, 0.5557], ["Si", 0.4999, 0.3332, 0.5549], ["Si", 0.6674, 0.6679, 0.5549], ["Si", 0.8332, 0.9999, 0.5552], ["Si", 0.6655, 0.1669, 0.5553], ["Si", 0.8333, 0.4998, 0.5559], ["Si", 0.0004, 0.8332, 0.5559], ["Si", 0.999, 0.3337, 0.5555], ["C", 0.1667, 0.5, 0.5413], ["C", 0.3333, 0.8333, 0.5413], ["C", 0.1667, 1.0, 0.5413], ["C", 0.3333, 0.3333, 0.5413], ["C", 0.5, 0.6667, 0.5413], ["C", 0.5, 0.1667, 0.5413], ["C", 0.6667, 0.5, 0.5413], ["C", 0.8333, 0.8333, 0.5413], ["C", 0.6667, 1.0, 0.5413], ["C", 0.8333, 0.3333, 0.5413], ["C", 0.0, 0.6667, 0.5413], ["C", 0.0, 0.1667, 0.5413], ["Si", 0.1667, 0.5, 0.499], ["Si", 0.3333, 0.8333, 0.499], ["Si", 0.1667, 1.0, 0.499], ["Si", 0.3333, 0.3333, 0.499], ["Si", 0.5, 0.6667, 0.499], ["Si", 0.5, 0.1667, 0.499], ["Si", 0.6667, 0.5, 0.499], ["Si", 0.8333, 0.8333, 0.499], ["Si", 0.6667, 1.0, 0.499], ["Si", 0.8333, 0.3333, 0.499], ["Si", 0.0, 0.6667, 0.499], ["Si", 0.0, 0.1667, 0.499], ["C", 0.1667, 0.6667, 0.485], ["C", 0.3333, 0.0, 0.485], ["C", 0.1667, 0.1667, 0.485], ["C", 0.3333, 0.5, 0.485], ["C", 0.5, 0.8333, 0.485], ["C", 0.5, 0.3333, 0.485], ["C", 0.6667, 0.6667, 0.485], ["C", 0.8333, 0.0, 0.485], ["C", 0.6667, 0.1667, 0.485], ["C", 0.8333, 0.5, 0.485], ["C", 0.0, 0.8333, 0.485], ["C", 0.0, 0.3333, 0.485], ["Si", 0.1667, 0.6667, 0.4428], ["Si", 0.3333, 0.0, 0.4428], ["Si", 0.1667, 0.1667, 0.4428], ["Si", 0.3333, 0.5, 0.4428], ["Si", 0.5, 0.8333, 0.4428], ["Si", 0.5, 0.3333, 0.4428], ["Si", 0.6667, 0.6667, 0.4428], ["Si", 0.8333, 0.0, 0.4428], ["Si", 0.6667, 0.1667, 0.4428], ["Si", 0.8333, 0.5, 0.4428], ["Si", 0.0, 0.8333, 0.4428], ["Si", 0.0, 0.3333, 0.4428], ["C", 1.0, 0.5, 0.4289], ["C", 0.1667, 0.8333, 0.4289], ["C", 0.0, 0.0, 0.4289], ["C", 0.1667, 0.3333, 0.4289], ["C", 0.3333, 0.6667, 0.4289], ["C", 0.3333, 0.1667, 0.4289], ["C", 0.5, 0.5, 0.4289], ["C", 0.6667, 0.8333, 0.4289], ["C", 0.5, 1.0, 0.4289], ["C", 0.6667, 0.3333, 0.4289], ["C", 0.8333, 0.6667, 0.4289], ["C", 0.8333, 0.1667, 0.4289], ["Si", 1.0, 0.5, 0.3867], ["Si", 0.1667, 0.8333, 0.3867], ["Si", 0.0, 0.0, 0.3867], ["Si", 0.1667, 0.3333, 0.3867], ["Si", 0.3333, 0.6667, 0.3867], ["Si", 0.3333, 0.1667, 0.3867], ["Si", 0.5, 0.5, 0.3867], ["Si", 0.6667, 0.8333, 0.3867], ["Si", 0.5, 1.0, 0.3867], ["Si", 0.6667, 0.3333, 0.3867], ["Si", 0.8333, 0.6667, 0.3867], ["Si", 0.8333, 0.1667, 0.3867], ["C", 0.1667, 0.6667, 0.3726], ["C", 0.3333, 0.0, 0.3726], ["C", 0.1667, 0.1667, 0.3726], ["C", 0.3333, 0.5, 0.3726], ["C", 0.5, 0.8333, 0.3726], ["C", 0.5, 0.3333, 0.3726], ["C", 0.6667, 0.6667, 0.3726], ["C", 0.8333, 0.0, 0.3726], ["C", 0.6667, 0.1667, 0.3726], ["C", 0.8333, 0.5, 0.3726], ["C", 0.0, 0.8333, 0.3726], ["C", 0.0, 0.3333, 0.3726], ["H", 0.1667, 0.6667, 0.3487], ["H", 0.3333, 0.0, 0.3487], ["H", 0.1667, 0.1667, 0.3487], ["H", 0.3333, 0.5, 0.3487], ["H", 0.5, 0.8333, 0.3487], ["H", 0.5, 0.3333, 0.3487], ["H", 0.6667, 0.6667, 0.3487], ["H", 0.8333, 0.0, 0.3487], ["H", 0.6667, 0.1667, 0.3487], ["H", 0.8333, 0.5, 0.3487], ["H", 0.0, 0.8333, 0.3487], ["H", 0.0, 0.3333, 0.3487], ["Si", 0.0065, 0.5053, 0.9982], ["Si", 0.1744, 0.8411, 0.9983], ["Si", 0.0031, 0.0042, 0.0027], ["Si", 0.1719, 0.3388, 0.9996], ["Si", 0.3395, 0.6704, 0.9996], ["Si", 0.3381, 0.1717, 0.9997], ["Si", 0.5029, 0.5025, 0.0022], ["Si", 0.674, 0.8367, 0.9998], ["Si", 0.5055, 0.0048, 0.0001], ["Si", 0.6699, 0.3347, 0.0001], ["Si", 0.8352, 0.6681, 0.9983], ["Si", 0.8345, 0.1697, 0.0], ["C", 0.1723, 0.6723, 0.0129], ["C", 0.3374, 0.0041, 0.014], ["C", 0.1704, 0.1717, 0.0139], ["C", 0.3356, 0.5032, 0.0148], ["C", 0.505, 0.836, 0.0136], ["C", 0.5034, 0.3362, 0.015], ["C", 0.6713, 0.6696, 0.0144], ["C", 0.8366, 0.0042, 0.0148], ["C", 0.6699, 0.1692, 0.015], ["C", 0.8387, 0.5038, 0.0132], ["C", 0.0037, 0.8349, 0.0131], ["C", 0.0038, 0.3368, 0.0132], ["Si", 0.1676, 0.6678, 0.0555], ["Si", 0.334, 0.0005, 0.0559], ["Si", 0.167, 0.1675, 0.0562], ["Si", 0.3332, 0.5006, 0.0564], ["Si", 0.5006, 0.8335, 0.0558], ["Si", 0.5006, 0.3334, 0.0564], ["Si", 0.6678, 0.6671, 0.0562], ["Si", 0.8338, 0.0007, 0.0565], ["Si", 0.6671, 0.1671, 0.0563], ["Si", 0.8344, 0.5008, 0.0555], ["Si", 0.0005, 0.8333, 0.0558], ["Si", 0.0005, 0.3342, 0.0557], ["C", 0.1667, 0.5, 0.0701], ["C", 0.3333, 0.8333, 0.0701], ["C", 0.1667, 1.0, 0.0701], ["C", 0.3333, 0.3333, 0.0701], ["C", 0.5, 0.6667, 0.0701], ["C", 0.5, 0.1667, 0.0701], ["C", 0.6667, 0.5, 0.0701], ["C", 0.8333, 0.8333, 0.0701], ["C", 0.6667, 1.0, 0.0701], ["C", 0.8333, 0.3333, 0.0701], ["C", 0.0, 0.6667, 0.0701], ["C", 0.0, 0.1667, 0.0701], ["Si", 0.1667, 0.5, 0.1123], ["Si", 0.3333, 0.8333, 0.1123], ["Si", 0.1667, 1.0, 0.1123], ["Si", 0.3333, 0.3333, 0.1123], ["Si", 0.5, 0.6667, 0.1123], ["Si", 0.5, 0.1667, 0.1123], ["Si", 0.6667, 0.5, 0.1123], ["Si", 0.8333, 0.8333, 0.1123], ["Si", 0.6667, 1.0, 0.1123], ["Si", 0.8333, 0.3333, 0.1123], ["Si", 0.0, 0.6667, 0.1123], ["Si", 0.0, 0.1667, 0.1123], ["C", 0.1667, 0.6667, 0.1264], ["C", 0.3333, 0.0, 0.1264], ["C", 0.1667, 0.1667, 0.1264], ["C", 0.3333, 0.5, 0.1264], ["C", 0.5, 0.8333, 0.1264], ["C", 0.5, 0.3333, 0.1264], ["C", 0.6667, 0.6667, 0.1264], ["C", 0.8333, 0.0, 0.1264], ["C", 0.6667, 0.1667, 0.1264], ["C", 0.8333, 0.5, 0.1264], ["C", 0.0, 0.8333, 0.1264], ["C", 0.0, 0.3333, 0.1264], ["Si", 0.1667, 0.6667, 0.1685], ["Si", 0.3333, 0.0, 0.1685], ["Si", 0.1667, 0.1667, 0.1685], ["Si", 0.3333, 0.5, 0.1685], ["Si", 0.5, 0.8333, 0.1685], ["Si", 0.5, 0.3333, 0.1685], ["Si", 0.6667, 0.6667, 0.1685], ["Si", 0.8333, 0.0, 0.1685], ["Si", 0.6667, 0.1667, 0.1685], ["Si", 0.8333, 0.5, 0.1685], ["Si", 0.0, 0.8333, 0.1685], ["Si", 0.0, 0.3333, 0.1685], ["C", 1.0, 0.5, 0.1824], ["C", 0.1667, 0.8333, 0.1824], ["C", 0.0, 0.0, 0.1824], ["C", 0.1667, 0.3333, 0.1824], ["C", 0.3333, 0.6667, 0.1824], ["C", 0.3333, 0.1667, 0.1824], ["C", 0.5, 0.5, 0.1824], ["C", 0.6667, 0.8333, 0.1824], ["C", 0.5, 1.0, 0.1824], ["C", 0.6667, 0.3333, 0.1824], ["C", 0.8333, 0.6667, 0.1824], ["C", 0.8333, 0.1667, 0.1824], ["Si", 1.0, 0.5, 0.2247], ["Si", 0.1667, 0.8333, 0.2247], ["Si", 0.0, 0.0, 0.2247], ["Si", 0.1667, 0.3333, 0.2247], ["Si", 0.3333, 0.6667, 0.2247], ["Si", 0.3333, 0.1667, 0.2247], ["Si", 0.5, 0.5, 0.2247], ["Si", 0.6667, 0.8333, 0.2247], ["Si", 0.5, 1.0, 0.2247], ["Si", 0.6667, 0.3333, 0.2247], ["Si", 0.8333, 0.6667, 0.2247], ["Si", 0.8333, 0.1667, 0.2247], ["C", 0.1667, 0.6667, 0.2388], ["C", 0.3333, 0.0, 0.2388], ["C", 0.1667, 0.1667, 0.2388], ["C", 0.3333, 0.5, 0.2388], ["C", 0.5, 0.8333, 0.2388], ["C", 0.5, 0.3333, 0.2388], ["C", 0.6667, 0.6667, 0.2388], ["C", 0.8333, 0.0, 0.2388], ["C", 0.6667, 0.1667, 0.2388], ["C", 0.8333, 0.5, 0.2388], ["C", 0.0, 0.8333, 0.2388], ["C", 0.0, 0.3333, 0.2388], ["H", 0.1667, 0.6667, 0.2626], ["H", 0.3333, 0.0, 0.2626], ["H", 0.1667, 0.1667, 0.2626], ["H", 0.3333, 0.5, 0.2626], ["H", 0.5, 0.8333, 0.2626], ["H", 0.5, 0.3333, 0.2626], ["H", 0.6667, 0.6667, 0.2626], ["H", 0.8333, 0.0, 0.2626], ["H", 0.6667, 0.1667, 0.2626], ["H", 0.8333, 0.5, 0.2626], ["H", 0.0, 0.8333, 0.2626], ["H", 0.0, 0.3333, 0.2626], ["O", 0.9015, 0.0111, 0.797], ["Y", 0.3421, 0.4161, 0.6768], ["Y", 0.4454, 0.8578, 0.8587], ["O", 0.4323, 0.8945, 0.9084], ["Y", 0.9806, 0.2871, 0.6766], ["Ti", 0.9373, 0.6287, 0.8769], ["O", 0.8296, 0.6719, 0.9619], ["Y", 0.4162, 0.8645, 0.755], ["O", 0.181, 0.8499, 0.9619], ["O", 0.6791, 0.9027, 0.8512], ["O", 0.0411, 0.7912, 0.9044], ["Y", 0.5819, 0.5528, 0.7418], ["O", 0.9284, 0.781, 0.8484], ["O", 0.9725, 0.1023, 0.9189], ["O", 0.7446, 0.8411, 0.9051], ["O", 0.8098, 0.1512, 0.6466], ["O", 0.1997, 0.7424, 0.8628], ["O", 0.6854, 0.2229, 0.6995], ["O", 0.4347, 0.8898, 0.7059], ["O", 0.65, 0.3351, 0.6489], ["Y", 0.6535, 0.0024, 0.6825], ["O", 0.4956, 0.505, 0.9659], ["O", 0.782, 0.4979, 0.7356], ["Y", 0.4704, 0.2274, 0.8084], ["O", 0.1376, 0.2331, 0.7612], ["O", 0.4509, 0.3389, 0.7105], ["O", 0.667, 0.8397, 0.649], ["Y", 0.6581, 0.9802, 0.9317], ["O", 0.1754, 0.4543, 0.7024], ["Ti", 0.344, 0.507, 0.9401], ["O", 0.4514, 0.3702, 0.7745], ["O", 0.3455, 0.6617, 0.9623], ["Ti", 0.9821, 0.6686, 0.7446], ["O", 0.0164, 0.6714, 0.7008], ["O", 0.6659, 0.3334, 0.9646], ["O", 0.9796, 0.4809, 0.6518], ["O", 0.4061, 0.6247, 0.7563], ["O", 0.4321, 0.0899, 0.7634], ["Y", 0.8835, 0.0829, 0.8733], ["Y", 0.6825, 0.2921, 0.8681], ["Y", 0.4466, 0.1449, 0.6794], ["O", 0.4114, 0.6232, 0.8548], ["O", 0.659, 0.6702, 0.789], ["Y", 0.9323, 0.8882, 0.9333], ["O", 0.6706, 0.0297, 0.7586], ["O", 0.9918, 0.516, 0.9014], ["O", 0.1872, 0.3545, 0.9625], ["O", 0.5431, 0.2732, 0.9058], ["O", 0.8282, 0.1674, 0.964], ["O", 0.1363, 0.2852, 0.8636], ["Y", 0.0263, 0.8811, 0.6839], ["O", 0.1669, 0.831, 0.6512], ["O", 0.776, 0.7085, 0.7007], ["Y", 0.1749, 0.6962, 0.9272], ["O", 0.4644, 0.4995, 0.9094], ["Y", 0.3008, 0.1784, 0.7434], ["Y", 0.9236, 0.423, 0.8031], ["O", 0.2378, 0.1241, 0.8289], ["Y", 0.0986, 0.2191, 0.8128], ["Y", 0.806, 0.4922, 0.6826], ["O", 0.1524, 0.3216, 0.647], ["Y", 0.4425, 0.6199, 0.8035], ["Y", 0.234, 0.7061, 0.6854], ["Y", 0.1621, 0.9315, 0.86], ["Y", 0.6863, 0.251, 0.7479], ["O", 0.9782, 0.8356, 0.7497], ["O", 0.8193, 0.6636, 0.6486], ["Y", 0.1742, 0.4686, 0.7506], ["O", 0.5249, 0.5178, 0.6463], ["O", 0.4992, 0.0099, 0.6488], ["Y", 0.3508, 0.2987, 0.877], ["O", 0.694, 0.2701, 0.7987], ["O", 0.5297, 0.086, 0.8442], ["O", 0.6958, 0.8505, 0.9641], ["O", 0.5091, 0.623, 0.6976], ["O", 0.7779, 0.1788, 0.8985], ["O", 0.5341, 0.3732, 0.8473], ["O", 0.9253, 0.3163, 0.7581], ["Y", 0.9796, 0.3172, 0.9303], ["O", 0.1722, 0.6827, 0.7468], ["Y", 0.9017, 0.0894, 0.7497], ["Y", 0.3947, 0.0761, 0.93], ["O", 0.5125, 0.0081, 0.9641], ["Y", 0.158, 0.5046, 0.861], ["Y", 0.6421, 0.6836, 0.8713], ["O", 0.7553, 0.5626, 0.8901], ["Y", 0.8818, 0.7898, 0.798], ["O", 0.2318, 0.0385, 0.7044], ["O", 0.2498, 0.0816, 0.8953], ["O", 0.9478, 0.6259, 0.7859], ["O", 0.3296, 0.6467, 0.6494], ["O", 0.8762, 0.0831, 0.7028], ["O", 0.4634, 0.8347, 0.8048], ["Ti", 0.6533, 0.6832, 0.6706], ["O", 0.0223, 0.5089, 0.9621], ["O", 0.3364, 0.2054, 0.6477], ["O", 0.9963, 0.9963, 0.6483], ["O", 0.9096, 0.4864, 0.8485], ["Y", 0.689, 0.0427, 0.8094], ["O", 0.8912, 0.2159, 0.8321], ["Y", 0.6436, 0.4738, 0.9341], ["O", 0.2188, 0.5074, 0.9124], ["O", 0.3351, 0.1755, 0.9642], ["O", 0.1698, 0.4632, 0.8078]]}, "structure_after_r2scan": {"lattice_angstrom": [[9.228, 5.328, 0.0], [-9.228, 5.328, 0.0], [0.0, 0.0, 44.824]], "sites_fractional": [["Si", 0.9932, 0.4936, 0.6138], ["Si", 0.1642, 0.8306, 0.6138], ["Si", 0.9974, 0.9977, 0.6122], ["Si", 0.1602, 0.3273, 0.6099], ["Si", 0.3298, 0.6603, 0.6128], ["Si", 0.3293, 0.1717, 0.6114], ["Si", 0.5015, 0.4996, 0.6089], ["Si", 0.6646, 0.8339, 0.6107], ["Si", 0.4959, 0.9999, 0.6117], ["Si", 0.6599, 0.3306, 0.6121], ["Si", 0.8309, 0.6649, 0.6111], ["Si", 0.8239, 0.1604, 0.6101], ["C", 0.1627, 0.6624, 0.5994], ["C", 0.3288, 0.0002, 0.5988], ["C", 0.1617, 0.1634, 0.5966], ["C", 0.3309, 0.4961, 0.5974], ["C", 0.4958, 0.8312, 0.5983], ["C", 0.4979, 0.3326, 0.5963], ["C", 0.6664, 0.6684, 0.5967], ["C", 0.8308, 0.9975, 0.5971], ["C", 0.6609, 0.1653, 0.5969], ["C", 0.83, 0.4972, 0.5984], ["C", 0.9987, 0.8308, 0.5982], ["C", 0.9941, 0.3301, 0.5977], ["Si", 0.1655, 0.6657, 0.5563], ["Si", 0.3322, 0.9999, 0.556], ["Si", 0.1657, 0.1656, 0.5551], ["Si", 0.3327, 0.4992, 0.5552], ["Si", 0.4991, 0.833, 0.5557], ["Si", 0.4997, 0.3328, 0.5549], ["Si", 0.6671, 0.6674, 0.5548], ["Si", 0.833, 0.9993, 0.5552], ["Si", 0.6654, 0.1666, 0.5552], ["Si", 0.8331, 0.4993, 0.5558], ["Si", 0.0002, 0.8329, 0.5558], ["Si", 0.9987, 0.3331, 0.5554], ["C", 0.1667, 0.5, 0.5413], ["C", 0.3333, 0.8333, 0.5413], ["C", 0.1667, 1.0, 0.5413], ["C", 0.3333, 0.3333, 0.5413], ["C", 0.5, 0.6667, 0.5413], ["C", 0.5, 0.1667, 0.5413], ["C", 0.6667, 0.5, 0.5413], ["C", 0.8333, 0.8333, 0.5413], ["C", 0.6667, 1.0, 0.5413], ["C", 0.8333, 0.3333, 0.5413], ["C", 0.0, 0.6667, 0.5413], ["C", 0.0, 0.1667, 0.5413], ["Si", 0.1667, 0.5, 0.499], ["Si", 0.3333, 0.8333, 0.499], ["Si", 0.1667, 1.0, 0.499], ["Si", 0.3333, 0.3333, 0.499], ["Si", 0.5, 0.6667, 0.499], ["Si", 0.5, 0.1667, 0.499], ["Si", 0.6667, 0.5, 0.499], ["Si", 0.8333, 0.8333, 0.499], ["Si", 0.6667, 1.0, 0.499], ["Si", 0.8333, 0.3333, 0.499], ["Si", 0.0, 0.6667, 0.499], ["Si", 0.0, 0.1667, 0.499], ["C", 0.1667, 0.6667, 0.485], ["C", 0.3333, 0.0, 0.485], ["C", 0.1667, 0.1667, 0.485], ["C", 0.3333, 0.5, 0.485], ["C", 0.5, 0.8333, 0.485], ["C", 0.5, 0.3333, 0.485], ["C", 0.6667, 0.6667, 0.485], ["C", 0.8333, 0.0, 0.485], ["C", 0.6667, 0.1667, 0.485], ["C", 0.8333, 0.5, 0.485], ["C", 0.0, 0.8333, 0.485], ["C", 0.0, 0.3333, 0.485], ["Si", 0.1667, 0.6667, 0.4428], ["Si", 0.3333, 0.0, 0.4428], ["Si", 0.1667, 0.1667, 0.4428], ["Si", 0.3333, 0.5, 0.4428], ["Si", 0.5, 0.8333, 0.4428], ["Si", 0.5, 0.3333, 0.4428], ["Si", 0.6667, 0.6667, 0.4428], ["Si", 0.8333, 0.0, 0.4428], ["Si", 0.6667, 0.1667, 0.4428], ["Si", 0.8333, 0.5, 0.4428], ["Si", 0.0, 0.8333, 0.4428], ["Si", 0.0, 0.3333, 0.4428], ["C", 1.0, 0.5, 0.4289], ["C", 0.1667, 0.8333, 0.4289], ["C", 0.0, 0.0, 0.4289], ["C", 0.1667, 0.3333, 0.4289], ["C", 0.3333, 0.6667, 0.4289], ["C", 0.3333, 0.1667, 0.4289], ["C", 0.5, 0.5, 0.4289], ["C", 0.6667, 0.8333, 0.4289], ["C", 0.5, 1.0, 0.4289], ["C", 0.6667, 0.3333, 0.4289], ["C", 0.8333, 0.6667, 0.4289], ["C", 0.8333, 0.1667, 0.4289], ["Si", 1.0, 0.5, 0.3867], ["Si", 0.1667, 0.8333, 0.3867], ["Si", 0.0, 0.0, 0.3867], ["Si", 0.1667, 0.3333, 0.3867], ["Si", 0.3333, 0.6667, 0.3867], ["Si", 0.3333, 0.1667, 0.3867], ["Si", 0.5, 0.5, 0.3867], ["Si", 0.6667, 0.8333, 0.3867], ["Si", 0.5, 1.0, 0.3867], ["Si", 0.6667, 0.3333, 0.3867], ["Si", 0.8333, 0.6667, 0.3867], ["Si", 0.8333, 0.1667, 0.3867], ["C", 0.1667, 0.6667, 0.3726], ["C", 0.3333, 0.0, 0.3726], ["C", 0.1667, 0.1667, 0.3726], ["C", 0.3333, 0.5, 0.3726], ["C", 0.5, 0.8333, 0.3726], ["C", 0.5, 0.3333, 0.3726], ["C", 0.6667, 0.6667, 0.3726], ["C", 0.8333, 0.0, 0.3726], ["C", 0.6667, 0.1667, 0.3726], ["C", 0.8333, 0.5, 0.3726], ["C", 0.0, 0.8333, 0.3726], ["C", 0.0, 0.3333, 0.3726], ["H", 0.1667, 0.6667, 0.3487], ["H", 0.3333, 0.0, 0.3487], ["H", 0.1667, 0.1667, 0.3487], ["H", 0.3333, 0.5, 0.3487], ["H", 0.5, 0.8333, 0.3487], ["H", 0.5, 0.3333, 0.3487], ["H", 0.6667, 0.6667, 0.3487], ["H", 0.8333, 0.0, 0.3487], ["H", 0.6667, 0.1667, 0.3487], ["H", 0.8333, 0.5, 0.3487], ["H", 0.0, 0.8333, 0.3487], ["H", 0.0, 0.3333, 0.3487], ["Si", 0.0045, 0.5018, 0.998], ["Si", 0.1744, 0.8384, 0.9975], ["Si", 0.0027, 0.0029, 0.0082], ["Si", 0.1696, 0.3366, 0.9996], ["Si", 0.3384, 0.6678, 0.9991], ["Si", 0.3394, 0.1696, 0.999], ["Si", 0.5014, 0.5006, 0.0019], ["Si", 0.6735, 0.8331, 0.9995], ["Si", 0.505, 0.0024, 0.9997], ["Si", 0.6699, 0.3324, 0.9999], ["Si", 0.8307, 0.662, 0.9979], ["Si", 0.833, 0.1683, 0.9999], ["C", 0.171, 0.67, 0.0124], ["C", 0.3367, 0.0018, 0.0135], ["C", 0.1709, 0.17, 0.0135], ["C", 0.3341, 0.501, 0.0145], ["C", 0.5049, 0.8338, 0.013], ["C", 0.5029, 0.3345, 0.0145], ["C", 0.6699, 0.667, 0.0142], ["C", 0.8356, 0.0024, 0.0148], ["C", 0.6688, 0.1668, 0.0148], ["C", 0.8381, 0.5016, 0.0131], ["C", 0.0019, 0.8331, 0.0118], ["C", 0.0022, 0.3342, 0.0132], ["Si", 0.1679, 0.6675, 0.0552], ["Si", 0.3345, 0.0001, 0.0556], ["Si", 0.1679, 0.1681, 0.0568], ["Si", 0.3329, 0.5005, 0.0563], ["Si", 0.5004, 0.8327, 0.0555], ["Si", 0.5008, 0.333, 0.0561], ["Si", 0.6669, 0.6661, 0.056], ["Si", 0.8328, 0.0005, 0.0571], ["Si", 0.6669, 0.167, 0.0562], ["Si", 0.8339, 0.5001, 0.0554], ["Si", 1.0, 0.8322, 0.0564], ["Si", 0.0002, 0.334, 0.0556], ["C", 0.1667, 0.5, 0.0701], ["C", 0.3333, 0.8333, 0.0701], ["C", 0.1667, 1.0, 0.0701], ["C", 0.3333, 0.3333, 0.0701], ["C", 0.5, 0.6667, 0.0701], ["C", 0.5, 0.1667, 0.0701], ["C", 0.6667, 0.5, 0.0701], ["C", 0.8333, 0.8333, 0.0701], ["C", 0.6667, 1.0, 0.0701], ["C", 0.8333, 0.3333, 0.0701], ["C", 0.0, 0.6667, 0.0701], ["C", 0.0, 0.1667, 0.0701], ["Si", 0.1667, 0.5, 0.1123], ["Si", 0.3333, 0.8333, 0.1123], ["Si", 0.1667, 1.0, 0.1123], ["Si", 0.3333, 0.3333, 0.1123], ["Si", 0.5, 0.6667, 0.1123], ["Si", 0.5, 0.1667, 0.1123], ["Si", 0.6667, 0.5, 0.1123], ["Si", 0.8333, 0.8333, 0.1123], ["Si", 0.6667, 1.0, 0.1123], ["Si", 0.8333, 0.3333, 0.1123], ["Si", 0.0, 0.6667, 0.1123], ["Si", 0.0, 0.1667, 0.1123], ["C", 0.1667, 0.6667, 0.1264], ["C", 0.3333, 0.0, 0.1264], ["C", 0.1667, 0.1667, 0.1264], ["C", 0.3333, 0.5, 0.1264], ["C", 0.5, 0.8333, 0.1264], ["C", 0.5, 0.3333, 0.1264], ["C", 0.6667, 0.6667, 0.1264], ["C", 0.8333, 0.0, 0.1264], ["C", 0.6667, 0.1667, 0.1264], ["C", 0.8333, 0.5, 0.1264], ["C", 0.0, 0.8333, 0.1264], ["C", 0.0, 0.3333, 0.1264], ["Si", 0.1667, 0.6667, 0.1685], ["Si", 0.3333, 0.0, 0.1685], ["Si", 0.1667, 0.1667, 0.1685], ["Si", 0.3333, 0.5, 0.1685], ["Si", 0.5, 0.8333, 0.1685], ["Si", 0.5, 0.3333, 0.1685], ["Si", 0.6667, 0.6667, 0.1685], ["Si", 0.8333, 0.0, 0.1685], ["Si", 0.6667, 0.1667, 0.1685], ["Si", 0.8333, 0.5, 0.1685], ["Si", 0.0, 0.8333, 0.1685], ["Si", 0.0, 0.3333, 0.1685], ["C", 1.0, 0.5, 0.1824], ["C", 0.1667, 0.8333, 0.1824], ["C", 0.0, 0.0, 0.1824], ["C", 0.1667, 0.3333, 0.1824], ["C", 0.3333, 0.6667, 0.1824], ["C", 0.3333, 0.1667, 0.1824], ["C", 0.5, 0.5, 0.1824], ["C", 0.6667, 0.8333, 0.1824], ["C", 0.5, 1.0, 0.1824], ["C", 0.6667, 0.3333, 0.1824], ["C", 0.8333, 0.6667, 0.1824], ["C", 0.8333, 0.1667, 0.1824], ["Si", 1.0, 0.5, 0.2247], ["Si", 0.1667, 0.8333, 0.2247], ["Si", 0.0, 0.0, 0.2247], ["Si", 0.1667, 0.3333, 0.2247], ["Si", 0.3333, 0.6667, 0.2247], ["Si", 0.3333, 0.1667, 0.2247], ["Si", 0.5, 0.5, 0.2247], ["Si", 0.6667, 0.8333, 0.2247], ["Si", 0.5, 1.0, 0.2247], ["Si", 0.6667, 0.3333, 0.2247], ["Si", 0.8333, 0.6667, 0.2247], ["Si", 0.8333, 0.1667, 0.2247], ["C", 0.1667, 0.6667, 0.2388], ["C", 0.3333, 0.0, 0.2388], ["C", 0.1667, 0.1667, 0.2388], ["C", 0.3333, 0.5, 0.2388], ["C", 0.5, 0.8333, 0.2388], ["C", 0.5, 0.3333, 0.2388], ["C", 0.6667, 0.6667, 0.2388], ["C", 0.8333, 0.0, 0.2388], ["C", 0.6667, 0.1667, 0.2388], ["C", 0.8333, 0.5, 0.2388], ["C", 0.0, 0.8333, 0.2388], ["C", 0.0, 0.3333, 0.2388], ["H", 0.1667, 0.6667, 0.2626], ["H", 0.3333, 0.0, 0.2626], ["H", 0.1667, 0.1667, 0.2626], ["H", 0.3333, 0.5, 0.2626], ["H", 0.5, 0.8333, 0.2626], ["H", 0.5, 0.3333, 0.2626], ["H", 0.6667, 0.6667, 0.2626], ["H", 0.8333, 0.0, 0.2626], ["H", 0.6667, 0.1667, 0.2626], ["H", 0.8333, 0.5, 0.2626], ["H", 0.0, 0.8333, 0.2626], ["H", 0.0, 0.3333, 0.2626], ["O", 0.893, 0.9951, 0.7956], ["Y", 0.3377, 0.4056, 0.6767], ["Y", 0.4407, 0.8419, 0.8583], ["O", 0.4257, 0.8808, 0.9078], ["Y", 0.9769, 0.2764, 0.6758], ["Ti", 0.9213, 0.6047, 0.8769], ["O", 0.824, 0.6613, 0.9614], ["Y", 0.4101, 0.8501, 0.7542], ["O", 0.1772, 0.845, 0.9609], ["O", 0.6754, 0.887, 0.8498], ["O", 0.0305, 0.7709, 0.9034], ["Y", 0.577, 0.5378, 0.7409], ["O", 0.9109, 0.7588, 0.8485], ["O", 0.9657, 0.0849, 0.919], ["O", 0.7342, 0.8245, 0.9036], ["O", 0.8061, 0.1455, 0.6461], ["O", 0.1954, 0.7232, 0.8604], ["O", 0.6769, 0.2085, 0.6992], ["O", 0.4288, 0.8759, 0.7054], ["O", 0.6475, 0.3307, 0.6484], ["Y", 0.6473, 0.9926, 0.6817], ["O", 0.4932, 0.5027, 0.9656], ["O", 0.7783, 0.4823, 0.7348], ["Y", 0.4601, 0.2035, 0.8078], ["O", 0.1315, 0.2198, 0.7604], ["O", 0.4467, 0.3269, 0.7102], ["O", 0.6648, 0.8326, 0.6487], ["Y", 0.651, 0.9698, 0.9319], ["O", 0.1701, 0.4417, 0.7022], ["Ti", 0.3375, 0.4966, 0.9402], ["O", 0.4492, 0.3505, 0.774], ["O", 0.3409, 0.656, 0.9617], ["Ti", 0.9768, 0.6531, 0.744], ["O", 0.0117, 0.6609, 0.7006], ["O", 0.6698, 0.3291, 0.9644], ["O", 0.978, 0.4754, 0.6512], ["O", 0.3988, 0.6056, 0.7558], ["O", 0.4251, 0.0726, 0.7623], ["Y", 0.8769, 0.0679, 0.8729], ["Y", 0.6685, 0.2712, 0.8683], ["Y", 0.4417, 0.1369, 0.6788], ["O", 0.4088, 0.6068, 0.854], ["O", 0.6541, 0.6562, 0.788], ["Y", 0.9147, 0.8642, 0.9313], ["O", 0.6637, 0.0136, 0.7577], ["O", 0.9835, 0.4963, 0.9005], ["O", 0.1805, 0.3451, 0.9624], ["O", 0.5288, 0.2535, 0.9059], ["O", 0.8251, 0.1587, 0.9639], ["O", 0.1321, 0.2661, 0.8628], ["Y", 0.0193, 0.8697, 0.6826], ["O", 0.1636, 0.8251, 0.6508], ["O", 0.768, 0.6879, 0.7005], ["Y", 0.1624, 0.678, 0.9276], ["O", 0.4485, 0.4762, 0.9098], ["Y", 0.294, 0.163, 0.7432], ["Y", 0.9143, 0.4041, 0.8033], ["O", 0.2196, 0.0887, 0.8253], ["Y", 0.0916, 0.1993, 0.8119], ["Y", 0.8013, 0.4845, 0.6818], ["O", 0.1517, 0.32, 0.6464], ["Y", 0.4371, 0.604, 0.8026], ["Y", 0.228, 0.6945, 0.6847], ["Y", 0.1505, 0.9071, 0.8586], ["Y", 0.6779, 0.2362, 0.7474], ["O", 0.9729, 0.8195, 0.7496], ["O", 0.8192, 0.6617, 0.6482], ["Y", 0.1666, 0.4536, 0.7504], ["O", 0.5202, 0.5124, 0.6459], ["O", 0.4965, 0.0047, 0.6483], ["Y", 0.3437, 0.2802, 0.8781], ["O", 0.6856, 0.2485, 0.7981], ["O", 0.5214, 0.0675, 0.8438], ["O", 0.7032, 0.8479, 0.9639], ["O", 0.5044, 0.6134, 0.6975], ["O", 0.7702, 0.1621, 0.8983], ["O", 0.5187, 0.3498, 0.8468], ["O", 0.9176, 0.3008, 0.7578], ["Y", 0.9738, 0.3043, 0.9303], ["O", 0.1667, 0.6676, 0.7462], ["Y", 0.8949, 0.0777, 0.7488], ["Y", 0.3779, 0.0536, 0.9299], ["O", 0.5094, 0.0025, 0.9636], ["Y", 0.1585, 0.4891, 0.8604], ["Y", 0.642, 0.671, 0.8687], ["O", 0.7408, 0.5423, 0.8904], ["Y", 0.8769, 0.7747, 0.7969], ["O", 0.2247, 0.0298, 0.7034], ["O", 0.2407, 0.0586, 0.8934], ["O", 0.9401, 0.6078, 0.7856], ["O", 0.3282, 0.6441, 0.6489], ["O", 0.8712, 0.071, 0.7019], ["O", 0.4585, 0.819, 0.8041], ["Ti", 0.6484, 0.6741, 0.6702], ["O", 0.0187, 0.5009, 0.9617], ["O", 0.3352, 0.2012, 0.6474], ["O", 0.9971, 0.9946, 0.6481], ["O", 0.887, 0.4646, 0.8481], ["Y", 0.6837, 0.0241, 0.8085], ["O", 0.8858, 0.198, 0.8319], ["Y", 0.6292, 0.4551, 0.9342], ["O", 0.212, 0.4957, 0.9122], ["O", 0.3357, 0.1731, 0.9633], ["O", 0.1627, 0.4452, 0.8078]]}, "definitions": "The barrier for holes is the channel's valence edge less the insulator's, and that for electrons is the insulator's conduction edge less the channel's. By our own rule, the glass's valence edge passes over one filled level for every 20 anions, which in oxides usually puts it 0.2 to 0.7 eV under the highest, and with nitrogen can put it further. Its conduction edge passes over up to as many empty levels that are spread over fewer than ten atoms.", "notes_on_the_results": {"caveats": ["Half or more of this design's stacks partly crystallised, so its mean barriers aren't those of a wholly amorphous insulator."]}, "run_times": ["r²SCAN and HSE06 on the channel's crystal (8 atoms): 8 s on 16 vCPUs (Intel Xeon).", "melt, quench and vibrations of the glass with PET-MAD, 6 runs (102 atoms): 833 to 969 s each on 4 vCPUs (Intel Xeon).", "r²SCAN relaxation of the glass in the DFT code, 6 runs (102 atoms): 126 to 508 s each on 16 vCPUs (AMD EPYC, Intel Xeon).", "levels of the glass in the DFT code, once with HSE06 and twice with dielectric-dependent PBE0, 6 runs (102 atoms): 222 to 388 s each on 16 vCPUs (AMD EPYC, Intel Xeon).", "melt and quench of the insulator on the channel with PET-MAD, 10 runs (272 atoms): 815 to 1,704 s each on 16 vCPUs (AMD EPYC, Intel Xeon).", "r²SCAN relaxation of the stack in the DFT code, 10 runs (368 atoms): 173 to 421 s each on 16 vCPUs (AMD EPYC, Intel Xeon)."]}